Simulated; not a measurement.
{"film": "amorphous In–Zn oxide (In:Zn = 1:5)", "defect": "an oxygen vacancy", "method": "Plane-wave PAW DFT in VASP 6.6.1, with the potentials In_d, Ga_d_GW, Zn, O and H, at 450 eV, in a periodic amorphous cell of about 72 metal atoms, made self-consistent at the one k-point (¼, ¼, ¼). Each run begins with a rough one in PBEsol, which in a charged cell gives a BRMIX warning, as it starts from neutral atoms. Every run is a single point at a structure that r²SCAN relaxed in our DFT code, in a cell that a learned potential had quenched. A defect's structure is a minimum from a search about one site. It needn't be the lowest there, nor its charge the stable one. The cell has one defect for about 100 O, and a uniform background cancels any charge. Its O are matched to the perfect film's by the least movement, which also names any vacant site, and a distance from the defect is from the nearest of that site and its H. r²SCAN and LAK are meta-GGAs, and HSE06 is a screened hybrid. A quadrupole coupling, as NMR sees it, is C_Q = eQV_zz/h, where V_zz is the largest principal value in size of the electric field gradient at the nucleus, with the atoms at rest and no spin. η is that tensor's asymmetry, from 0 to 1, and near 1 the sign of C_Q means little. Q is 2.85783 for ²H, −25.58 for ¹⁷O, 772 for ¹¹⁵In, 107 for ⁷¹Ga and 122 for ⁶⁷Zn, in mb (Pyykkö, Mol. Phys. 116, 1328, 2018), the last good to 8%. The cores are frozen, so their polarisation is left out. The atoms described are any H, any hydroxyl's O, the nearest metal to any H on metal and, where electrons are trapped, the nearby metal or pair of metals whose spheres gain most s electrons in r²SCAN. Beside an H, those must also match the metals that hold the electrons in our DFT code. If that leaves no O or no metal, the most changed one is added, which is that within 4 Å whose 1s level the defect moves most, up or down. In, Ga and Zn count as bonded to O within 2.65, 2.35 and 2.5 Å, and to H within 2.45, 2.2 and 2.25, and H to O within 1.3.", "film's_making": "The film is modelled by 6 cubic, periodic and stoichiometric cells of 150 atoms, with no surface and no hydrogen of their own. A learned potential cooled each from a melt, at 30 K/ps from 1,900 to 700 K, at no pressure. Most compositions were cooled more slowly, but those like this one then tend to crystallise. 2 more of this film's cells were dropped for beginning to crystallise. r²SCAN relaxed the cells to zero pressure, though a cube keeps a shear stress of about 1 GPa, and aged them: it put a vacancy (neutral, and +2) or a proton at each O, or a hydride beside each metal atom, relaxed, undid that and relaxed again, and kept any form that was over 0.04 eV lower with no O–O or metal–metal bond. A wider search can still find lower ones. A sputtered or ALD film isn't made so, and its structure may differ.", "known_errors": "Against PySCF's r²SCAN with all electrons in 11 small molecules, the gradients at In, Ga and Zn were on average 10 to 12% too small with the usual potentials, and 2 to 4% with semicore ones, which free the next s and p shells. With either they were about 4% too small at O, and 3% too large at H. In four cells of amorphous InGaZnO₄, semicore potentials raised In's by 10%, Ga's by 9% and Zn's by 4%. No value here is corrected for that. In five defects' cells with the usual potentials, a cutoff of 600 eV or four k-points moved an element's in r²SCAN by under 1% on average. No larger cell was tried, and no second code has repeated a film.", "lab_check": "Against seven measured couplings of Zn, Ga and O in crystalline oxides and hydroxides, r²SCAN's median miss was 20%, which misses our bar of 15%, LAK's 20% and HSE06's 18%. r²SCAN's were 20 to 26% too small at three Ga, 43% at the one Zn, and up to 17% too large at three O. With semicore potentials, which we tried afterwards, its median miss was 18%. We found none at In or H, or in a film.", "series": "Quadrupole couplings: oxygen vacancies in amorphous In–Zn oxide (In:Zn = 1:5)", "cell": {"name": "cell 6, site 103", "atoms_with_no_defect": "In12 Zn60 O78", "side_Å": 12.22, "film's_density_g/cm³": 5.92}, "charge": "+2", "metals_about_the_vacant_site_in_the_perfect_film": "InZn2", "atoms_within_4_Å_of_the_defect_or_described_below,_by_their_numbers_in_this_cell,_xyz_in_Å": "the vacant site: 0.00 0.00 0.00; In 11: 2.02 0.17 -0.34; Zn 62: -0.44 2.27 -0.26; O 139: 0.94 1.64 -1.38; Zn 23: -1.58 -1.74 -0.11; O 107: 1.64 -1.14 1.33; O 113: -0.87 1.85 1.47; O 100: -2.50 -0.11 -0.32; O 120: 1.80 -0.90 -2.31; Zn 61: -2.22 0.72 -2.07; Zn 17: 0.31 -2.32 2.07; O 83: -1.06 -2.35 -1.77; Zn 37: -2.63 1.21 1.20; O 125: -1.62 -2.31 1.69; Zn 12: 0.85 -2.60 -1.86; O 114: 2.61 1.94 0.66; Zn 68: 1.02 0.80 -3.11; O 102: -0.85 0.45 -3.44; O 127: -2.00 2.59 -1.46; Zn 48: 2.10 -0.41 3.13; Zn 66: -1.75 -1.11 3.37", "nuclei": [{"nucleus": "¹⁷O of atom 127", "is": "the most changed O within 4 Å", "neighbours_(and_how_many_O_each_metal_has)": "Zn at 1.97 Å (4 O), Zn at 1.98 Å (4 O), Zn at 1.99 Å (4 O), In at 2.10 Å (5 O)", "from_the_defect_Å": 3.58, "in_the_perfect_film": "Zn at 1.97 Å (4 O), Zn at 1.98 Å (4 O), Zn at 2.09 Å (4 O), In at 2.10 Å (6 O)", "moved_from_there_Å": 0.11, "in_the_perfect_film_in_r²SCAN": {"C_Q_MHz": 2.58, "η": 0.58}, "C_Q_MHz": {"r²SCAN": 2.1, "LAK": 2.0, "HSE06": 2.18}, "η": {"r²SCAN": 0.66, "LAK": 0.7, "HSE06": 0.7}}, {"nucleus": "⁶⁷Zn of atom 23", "is": "the most changed metal within 4 Å", "neighbours": "O at 1.85, 1.88 and 1.89 Å; nearest metal Zn at 2.88 Å", "from_the_defect_Å": 2.35, "in_the_perfect_film": "O at 1.92, 1.93, 1.93 and 1.98 Å; nearest metal Zn at 2.83 Å", "moved_from_there_Å": 0.43, "in_the_perfect_film_in_r²SCAN": {"C_Q_MHz": -8.2, "η": 0.63}, "C_Q_MHz": {"r²SCAN": 58.6, "LAK": 59.5, "HSE06": 59.4}, "η": {"r²SCAN": 0.18, "LAK": 0.17, "HSE06": 0.21}}], "other_atoms_within_4_Å": {"columns": "the atom (and its neighbours), its distance from the defect in Å, C_Q in MHz in the perfect film in r²SCAN, the same here in r²SCAN, LAK and HSE06, and η here in r²SCAN", "rows": ["In 11 (5 O) 2.05 -284 238 234 254 0.87", "Zn 62 (4 O) 2.32 36.1 31.3 31.8 32.2 0.90", "O 139 (InZn2, was In2Zn2) 2.34 -2.14 4.15 3.92 4.35 0.18", "O 107 (InZn3) 2.40 2.34 -3.05 -2.85 -3.26 0.55", "O 113 (Zn3, was Zn4) 2.52 -2.52 2.64 2.35 2.79 0.42", "O 100 (Zn4) 2.53 -1.98 -1.69 -1.67 -1.70 0.47", "O 120 (InZn3) 3.07 4.11 4.17 3.94 4.32 0.49", "Zn 61 (4 O) 3.12 9.1 -9.9 -10.1 -10.4 0.87", "Zn 17 (4 O, was 3 O) 3.12 50.9 37.6 38.3 38.2 0.24", "O 83 (Zn4) 3.13 2.39 -3.01 -2.87 -3.09 0.77", "Zn 37 (5 O, was 4 O) 3.14 23.9 19.4 19.9 20.1 0.67", "O 125 (Zn4) 3.29 3.19 4.11 3.99 4.22 0.59", "Zn 12 (4 O) 3.31 30.8 30.8 31.5 31.3 0.54", "O 114 (In2Zn2) 3.32 -2.45 -2.17 -2.02 -2.33 0.79", "Zn 68 (4 O) 3.37 21.9 -13.3 -13.7 -14.0 0.92", "O 102 (Zn4) 3.57 -2.17 -2.49 -2.43 -2.54 0.48", "Zn 48 (4 O) 3.79 35.9 33.5 34.1 33.7 0.12", "Zn 66 (4 O) 3.96 13.9 16.4 16.6 16.7 0.39"]}, "run_times": ["r²SCAN ground state, with core levels and field gradients, in VASP, 2 runs (149 to 150 atoms): 417 to 516 s each on 16 vCPUs (AMD EPYC).", "LAK ground state, with core levels and field gradients, in VASP (149 atoms): 580 s on 16 vCPUs (AMD EPYC).", "HSE06 ground state, with core levels and field gradients, in VASP (149 atoms): 1,517 s on 16 vCPUs (AMD EPYC)."]}